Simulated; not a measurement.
{"molecule": "AlH(SH)", "what": "The cross section and rate for the ionisation of hydrido(sulfanyl)aluminium by electrons, with its polarisability, in the gas", "formula": "H2AlS", "ligands": {"SH": "sulfanyl"}, "about": "Each species is calculated as one molecule in vacuum, in its lowest form found. Molecules are chosen to fill series, and some have never been made.", "series": ["The ions of MH(SH), in the gas", "The ions of Al(SH)X, in the gas", "The ions of AlHX, in the gas", "The ions of AlHₙ(SH), in the gas", "The ions of AlH₂₋ₙ(SH)ₙ, in the gas"], "method": {"structure": "The lowest form found of the neutral, a doublet, from starts that the learned potential OrbMol-v2 proposed. It was relaxed in ωB97X-D3(BJ), in PySCF.", "cross_section": "The binary-encounter-Bethe (BEB) model of Kim and Rudd (Phys. Rev. A 50, 3954), a formula with no fitted constant, on the binding and kinetic energies of Hartree–Fock orbitals from PySCF 2.15.1. Those are in def2-TZVP. The level with the largest share (96%) of the orbital that ωB97X-D3(BJ)'s ion lacks is moved to ωB97M-V's vertical ionisation energy, as is any that lies above that, and the others keep Hartree–Fock's energies, which are often too deep. The rates depend strongly on those levels, so they're rougher than the peak. It's the total over all the ions that a collision gives, but leaves out excitation followed by autoionisation. Orbitals of like energies are listed together. Atoms beyond Ne have that basis uncontracted, and SBKJC core potentials, after Huo and Kim (Chem. Phys. Lett. 319, 576). Ionisation from those cores is left out.", "on_G₀W₀'s_levels": "The same sum, on ωB97X-D3(BJ)'s orbitals in that basis, with their binding energies from PySCF's G₀W₀ (density-fitted, by analytic continuation), and with no level moved. Each estimates a band of the photoelectron spectrum, without spin–orbit coupling, though beyond about 20 eV a real band often breaks up into satellites. Levels that DFT puts deeper than 40 eV only keep DFT's energies, and are marked so. A level's make-up is Löwdin's, in the free atoms' orbitals. Each spin has levels of its own, which only roughly stand for the ion's multiplets.", "dipole_and_polarisability": "ωB97M-V without its VV10 term, in PySCF, with all electrons in x2c-TZVPPall and diffuse functions. The polarisability is the electronic part alone, from the dipole in small static fields."}, "checks_against_measurements": ["On 13 measured peak cross sections of main-group molecules (etchants, CO2 and halides of Si, Ga, Ge and Sn), BEB on Hartree–Fock's levels is off by a mean of 1.54 Å² (20.6%), and it misses the limits that were set beforehand (20% in values, 50% in their differences, and 85% of those with the right sign). Its mean signed error is -9.8%, and its largest is 3.71 Å². Its differences between related molecules are 38% off, and 10 of the 11 that are clearly not zero have the right sign. On those 13, BEB on G₀W₀'s levels is off by 22.7%, and misses the limits too. On 7 more (alcohols, oxides of nitrogen and C2H2), which are too few to judge, the two are off by 12.5% and 20.6%, or 16.1% and 19.5% with a rough value for SiMe4.", "The rates, and the cross sections away from the peak, aren't checked.", "On 240 measured photoelectron bands up to 20 eV, of 50 small closed-shell molecules with no metal (matched in order), G₀W₀ is off by a mean of 0.24 eV (1.6%) and at most 1.0 eV, which passes the limit of 3% that was set beforehand. On 58 measured first bands of closed shells, many with heavy atoms, G₀W₀ is off by a mean of 0.15 eV (1.3%) and at most 0.5 eV, which passes the limit of 3% that was set beforehand. Radicals' aren't checked.", "On 16 measured polarisabilities (of hydrides, halides, three metallocenes and OsO4), ωB97M-V is off by a mean of 0.31 Å³ (3.6%), which passes the limit of 6% that was set beforehand, as do its trends. It had no case like this one, so this counts as unchecked."], "vertical_ionisation_energy_eV": {"ωB97M-V": 7.84, "PBE0-D3(BJ)": 8.04, "r²SCAN-D4": 8.08, "B2GP-PLYP-D3(BJ)": 7.93, "CCSD(T)": 7.93}, "Hartree–Fock_orbitals_[binding_eV,kinetic_eV,electrons]": [[8.5, 10.9, 1, "moved to the ionisation energy"], [10.5, 16.6, 2], [11.4, 15.9, 1], [12.0, 16.0, 1], [13.3, 13.5, 1], [14.1, 14.6, 1], [15.3, 15.6, 1], [15.7, 13.5, 1], [25.9, 11.5, 2]], "BEB_cross_section_Å²": {"8 eV": 0.0314, "10 eV": 0.449, "12 eV": 1.11, "15 eV": 2.48, "20 eV": 4.62, "30 eV": 6.91, "50 eV": 8.12, "70 eV": 7.95, "100 eV": 7.24, "200 eV": 5.22, "500 eV": 2.85, "1000 eV": 1.67}, "its_peak": {"eV": 54, "Å²": 8.14}, "BEB_rate_coefficient_for_Maxwellian_electrons_m³_per_s": {"kT = 2 eV": {"value": 6.1e-16, "with_the_methods'_highest_and_lowest_ionisation_energies": [5.4e-16, 6.1e-16]}, "kT = 3 eV": {"value": 3.6e-15, "with_the_methods'_highest_and_lowest_ionisation_energies": [3.4e-15, 3.6e-15]}, "kT = 5 eV": {"value": 1.8e-14, "with_the_methods'_highest_and_lowest_ionisation_energies": [1.7e-14, 1.8e-14]}, "kT = 10 eV": {"value": 7.5e-14, "with_the_methods'_highest_and_lowest_ionisation_energies": [7.3e-14, 7.5e-14]}}, "on_G₀W₀'s_levels": {"G₀W₀_levels_[binding_eV,kinetic_eV,electrons,make-up]": [[8.2, 11.1, 1, "47% Al 3p, 28% Al 3s"], [10.2, 16.7, 2, "90% S 3p"], [11.1, 16.0, 1, "54% S 3p, 25% H 1s"], [11.6, 16.1, 1, "52% S 3p, 27% H 1s"], [12.9, 13.8, 1, "37% S 3p, 30% H 1s"], [13.4, 14.7, 1, "40% S 3p, 28% H 1s"], [14.6, 15.1, 1, "46% S 3p, 28% H 1s"], [14.9, 13.6, 1, "39% S 3p, 30% H 1s"], [22.3, 11.6, 2, "69% S 3s"]], "BEB_cross_section_Å²": {"10 eV": 0.32, "12 eV": 1.06, "15 eV": 2.53, "20 eV": 4.78, "30 eV": 7.24, "50 eV": 8.49, "70 eV": 8.3, "100 eV": 7.54, "200 eV": 5.43, "500 eV": 2.95, "1000 eV": 1.73}, "its_peak": {"eV": 54, "Å²": 8.51}, "BEB_rate_coefficient_for_Maxwellian_electrons_m³_per_s": {"kT = 2 eV": 5.4e-16, "kT = 3 eV": 3.5e-15, "kT = 5 eV": 1.8e-14, "kT = 10 eV": 7.7e-14}, "agreement": "Its first level, at 8.25 eV, is 5% above ωB97M-V's vertical ionisation energy. Its peak is 5% above that on Hartree–Fock's levels, and its rate at kT = 3 eV is 4% below theirs."}, "in_ωB97M-V": {"dipole_moment_D": 1.5, "mean_polarisability_Å³": 9.11}, "atoms_in_ωB97X-D3(BJ)_Å": "Al 0.000 0.000 0.000; H -0.157 -1.144 -1.101; S -1.846 1.096 0.419; H -1.305 1.902 1.342", "run_times": ["ωB97X-D3(BJ) relaxations of a neutral species, with its vibrations, and its single points in four functionals and with spin–orbit coupling, and its ions at that structure, its Hartree–Fock orbitals and its dipole in small fields, in PySCF (4 atoms): 70 s on 4 vCPUs (AMD EPYC).", "ωB97X-D3(BJ) single points of a neutral and its cation, with the neutral's Hartree–Fock orbitals and G0W0 levels, in PySCF (4 atoms): 13 s on 4 vCPUs (Intel Xeon)."]}